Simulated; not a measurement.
{"formula": "SrAg2PdCl6", "space_group": "P1", "property": "refractive index and optical absorption", "method": {"name": "r²SCAN+rVV10 by independent particles, moved to HSE06's gap, without excitons, local fields, phonons or spin–orbit coupling", "program": "dft", "known_error": "In our tests on 54 crystals with direct gaps over 1.2 eV, it missed the refractive index measured below the gap by 3% on average, while Abbe numbers were about a quarter too high, and absorption near the edge was often only half the measured."}, "notes": ["If this gap lies between the filled and the empty d levels of Pd, excitations within that shell can absorb light far below it.", "The onsets share the error of HSE06's gap. We have no test on such crystals, and in our tests on nine compounds of Pd, Pt or Ir without moments, none an oxide, fluoride or chloride, HSE06 missed the measured gap by 0.3 eV on average, either way.", "Coordinates of k are in the reciprocal axes of the conventional cell.", "The remaining notes are on the crystal's structure and ground state.", "r²SCAN+rVV10 puts Cu's and Ag's filled d levels too high, so such a compound's gap is typically 1 to 2 eV too narrow, and can close."], "caution": "Some of these results are doubtful; see the notes after them.", "values": {"refractive_index_at_long_wavelengths": 2.07, "electronic_permittivity": 4.28, "refractive_index_at_589_nm": 2.24, "refractive_index_at_589_nm_by_polarisation": {"at 45° from a": 1.93, "at 20° from c": 2.28, "another way at 45° from a": 2.47}, "birefringence_at_long_wavelengths": 0.331, "birefringence_at_589_nm": 0.533, "abbe_number": null, "onset_of_direct_absorption_at_1_per_μm_eV": 2.54, "onset_above_band_gap_eV": 0.04, "onset_of_direct_absorption_at_10_per_μm_eV": 2.73, "direct_absorption_at_589_nm_per_μm": 0, "efficiency_of_an_ideal_solar_cell_0.5_μm_thick_by_direct_absorption_percent": 11.4}, "structure": {"cell": {"a": 4.67, "b": 6.613, "c": 8.824, "alpha": 67.1, "beta": 77.3, "gamma": 98.27}, "sites": [["Ag", "1a", 0, 0, 0], ["Ag", "1a", 0.3661, 0.4605, -0.0052], ["Sr", "1a", 0.7007, 0.3544, 0.4811], ["Pd", "1a", 0.1994, 0.8515, 0.4735], ["Cl", "1a", -0.0261, 0.0766, 0.2867], ["Cl", "1a", 0.3063, 0.6575, 0.3097], ["Cl", "1a", 0.0969, 0.048, 0.6368], ["Cl", "1a", 0.4224, 0.626, 0.6589], ["Cl", "1a", 0.5876, 0.1662, 0.881], ["Cl", "1a", 0.8503, 0.5656, 0.0725]], "relaxed_in": "r²SCAN+rVV10", "starting_structure": "a calculated one from the Alexandria database"}, "ground_state": {"method": "r²SCAN+rVV10", "program": "dft", "energy_above_hull_meV_per_atom": 59, "magnetic_order": "none"}, "notes_on_the_results": {"notes": ["Every transition is moved up by 1.09 eV, which makes the least direct gap 2.54 eV, as in HSE06. The band gap in HSE06 is 2.51 eV, and without phonons nothing is absorbed between the two.", "The transition across r²SCAN+rVV10's least direct gap, at a point near k = (−0.01, 0.4, 0.58), is weak: its Kane energy 2|p|²/m is 0.12 eV, as a mean over polarisations. No transition at that point up to 3.0 eV higher has a mean Kane energy of 1 eV.", "Some polarisation reaches 1 per μm at 2.54 eV, and at 2.72 eV all of them do, a spread of 0.17 eV. The first polarisation lies at 47° from b and the last at 48° from a, 87° apart.", "Up to 10 eV, the mean ε₂, smoothed by 0.1 eV, has peaks of 2.7 at 3.3 eV, 1.5 at 4.5 eV and 3.1 at 7.0 eV.", "The mean index rises by 0.4045 from 656 to 486 nm, for an Abbe number of 3.1, which doesn't count, since the crystal absorbs at or near those wavelengths.", "Sunlight (AM1.5G) offers 6.1 mA/cm² above the band gap of 2.51 eV, of which a film 500 nm thick on a mirror, with no reflection at its front, absorbs 5.6. With only the radiative loss of a perfect absorber with that gap, a film's efficiency would be 11.4%.", "Spin–orbit coupling, which is left out, narrows the band gap by 0.07 eV, and may move the onsets by as much.", "The remaining notes are on the crystal's structure and ground state.", "The crystal's relaxation moved far from the starting structure."]}, "run_times": {"this_property": ["HSE06 single point with band energies (10 atoms, 72 k-points, bands at 9 k-points): 73 s on 16 vCPUs (Intel Xeon).", "r²SCAN+rVV10 single point with independent-particle optics (10 atoms, 72 k-points, 36-point k-mesh for the optics, 109 bands, k·p interpolation between the k-points): 2.1 min on 4 vCPUs (Intel Xeon).", "r²SCAN+rVV10 single point with independent-particle optics (10 atoms, 72 k-points, 1 k-point for the optics, 26 empty bands): 85 s on 4 vCPUs (Intel Xeon).", "Together these used 34 vCPU-minutes."]}}